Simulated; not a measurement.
{"material": "amorphous Si₅₂H₄₈ at 2.115 g/cm³", "nominal_atomic_percent": {"H": 48.0, "Si": 52.0}, "how_its_cells_were_made": "Learned potentials (NEPs) cooled 6 melts of about 150 atoms (starting temperature 1600 to 2000 K) at 4.3 to 67 K/ps, at the stated density. Of several coolings of each, the amorphous one of lowest energy was annealed by the learned potential PET-MAD. The amorphous ones were 6 from NEP89. VASP, in r²SCAN+rVV10 without spin, then relaxed each glass's atoms at 0 K. Springs hindered gas molecules from forming while it was hot. The density is an input. So fast a quench leaves far more dangling bonds than a real film has, and the composition may really crystallise or unmix.", "cell": "Number 6 of 6. One cell's values scatter about the glass's.", "atoms_in_the_cell": {"H": 72, "Si": 78}, "structure": {"method": "A learned potential's quench, last relaxed in r²SCAN+rVV10 by our DFT code.", "cubic_cell_side_angstrom": 12.112, "positions_angstrom": {"H": [[4.78, 3.23, 2.3], [1.29, 0.6, 4.59], [7.23, 3.69, 10.25], [10.54, 11.05, 9.83], [11.53, 2.3, 7.74], [10.85, 8.35, 5.88], [9.14, 2.54, 2.39], [1.82, 9.08, 0.93], [0.49, 0.33, 2.4], [0.15, 2.4, 5.7], [11.56, 9.9, 11.44], [4.83, 4.67, 9.23], [2.61, 1.49, 2.44], [5.88, 9.22, 8.84], [8.91, 2.93, 6.28], [1.0, 8.88, 7.64], [7.55, 3.07, 7.95], [3.19, 8.14, 11.62], [10.29, 3.5, 7.9], [11.57, 6.56, 5.46], [8.19, 5.51, 11.51], [10.82, 10.83, 1.97], [11.0, 7.94, 1.17], [8.74, 7.91, 11.98], [9.98, 4.52, 10.76], [4.35, 8.61, 7.37], [8.89, 6.71, 2.17], [11.2, 9.3, 3.43], [9.19, 1.17, 6.53], [11.14, 7.29, 3.51], [8.65, 4.94, 9.0], [5.95, 4.9, 10.78], [8.61, 7.21, 9.69], [7.85, 4.46, 1.67], [1.91, 2.7, 4.39], [9.17, 1.62, 4.28], [8.55, 3.89, 4.14], [8.08, 0.65, 2.5], [3.22, 5.24, 5.75], [6.25, 7.28, 9.1], [1.52, 5.88, 4.57], [3.25, 6.61, 7.16], [9.69, 5.65, 4.18], [0.82, 11.16, 0.58], [1.7, 9.73, 10.74], [0.46, 7.89, 11.0], [8.9, 3.03, 0.06], [4.65, 10.72, 8.38], [10.91, 2.78, 9.95], [9.63, 1.1, 11.12], [7.8, 10.41, 2.51], [9.16, 5.19, 6.66], [10.24, 1.04, 1.94], [7.16, 8.89, 10.67], [2.43, 10.0, 8.42], [2.16, 8.15, 9.33], [4.68, 3.06, 10.49], [10.12, 0.83, 8.81], [11.27, 2.27, 0.13], [9.48, 8.87, 1.98], [11.38, 0.02, 0.08], [11.07, 0.76, 4.16], [3.2, 11.42, 4.39], [3.98, 6.62, 9.26], [9.61, 11.26, 3.65], [3.69, 9.12, 2.54], [3.24, 4.73, 3.77], [7.12, 1.23, 6.77], [7.01, 3.27, 5.95], [6.7, 5.37, 8.55], [1.41, 7.96, 5.94], [6.26, 3.04, 0.14]], "Si": [[3.54, 10.4, 9.32], [6.45, 5.53, 3.65], [8.08, 7.93, 6.97], [6.74, 5.84, 11.61], [2.38, 4.7, 2.56], [8.3, 8.48, 4.75], [9.24, 10.36, 10.09], [11.67, 11.68, 6.98], [6.56, 6.15, 7.3], [12.11, 11.99, 4.74], [9.04, 3.63, 1.41], [10.41, 8.23, 7.31], [5.25, 0.18, 2.94], [6.71, 9.6, 7.69], [10.34, 11.93, 1.11], [3.84, 4.84, 0.78], [4.25, 8.95, 10.95], [11.37, 7.12, 10.62], [4.79, 7.08, 4.53], [11.99, 9.72, 8.14], [9.39, 11.84, 6.75], [1.7, 6.78, 1.79], [9.34, 8.11, 10.63], [11.67, 3.52, 4.94], [0.4, 3.52, 2.77], [1.53, 10.37, 1.61], [1.9, 8.96, 4.97], [9.39, 2.96, 4.89], [3.61, 11.4, 1.64], [0.38, 10.33, 10.36], [3.11, 10.81, 5.76], [6.19, 4.48, 5.73], [5.66, 6.12, 1.5], [6.07, 3.06, 3.06], [11.02, 4.78, 1.53], [6.18, 8.73, 3.86], [4.46, 1.44, 8.5], [9.78, 1.84, 9.84], [8.63, 6.52, 3.63], [9.73, 4.86, 7.99], [7.95, 11.3, 8.47], [6.39, 0.03, 11.87], [8.75, 10.79, 4.76], [0.59, 2.0, 11.94], [1.17, 4.02, 11.01], [1.7, 3.52, 8.82], [6.5, 0.65, 9.57], [6.17, 8.4, 1.61], [2.51, 6.73, 9.45], [0.59, 1.43, 8.11], [4.54, 7.25, 6.82], [2.9, 2.25, 5.38], [3.98, 4.08, 6.25], [11.25, 4.99, 11.37], [1.22, 5.55, 7.85], [4.8, 3.01, 11.97], [11.54, 6.94, 2.13], [4.11, 0.84, 0.04], [3.99, 3.7, 8.5], [1.21, 1.55, 1.97], [7.68, 2.62, 9.35], [0.82, 0.5, 10.2], [8.22, 9.42, 1.44], [11.31, 6.44, 8.43], [4.93, 1.76, 4.57], [8.51, 11.14, 12.1], [0.53, 5.55, 5.63], [5.19, 10.2, 0.49], [6.48, 10.93, 4.27], [6.17, 7.78, 10.49], [2.55, 0.65, 7.03], [0.35, 10.04, 3.61], [6.95, 1.27, 1.76], [3.13, 0.39, 10.13], [3.1, 7.94, 3.25], [5.37, 10.73, 6.24], [2.26, 5.98, 11.69], [5.71, 0.85, 6.55]]}}, "density": {"method": "It's an input.", "g_per_cm3": 2.12}, "pressure": {"method": "The static pressure at that density, in r²SCAN+rVV10 by our DFT code.", "known_error": "It was within 1.5 GPa of VASP's in 19 films. It depends on the quench, and isn't a prediction of a deposited film's stress.", "gpa": 8.4}, "thermal_conductivity": {"method": "Calculated by the harmonic theory of Allen and Feldman, in r²SCAN+rVV10 without spin, by our plane-wave PAW DFT code. That relaxed the cell's atoms again at its volume, to 0.003 eV/Å, and found its force constants by perturbation theory, at 500 eV and the k-point (¼, ¼, ¼). They were interpolated to 4×4×4 wavevectors. The long-ranged forces of the Born charges are left out in this cell, where the filled and empty levels at that k-point, which may be a defect's, lie within 0.5 eV, and the levels there are smeared by 0.05 eV. A mode's diffusivity sums its couplings to the others by the heat flux, and we gave that sum's delta function a Gaussian's standard deviation of 1.1 meV, which is four spacings of the lower half of the modes. The modes have Bose–Einstein statistics, and the structure is frozen at every temperature. Anharmonicity, the long free paths of sound waves, any electrons' heat and a film's interfaces are left out.", "known_error": "It failed its check, and can read far too low. For 17 films of silicon nitride, silicon and carbon at room temperature, it gave a median 0.7 of the measured value, and 0.4 to 1.0 for eight in ten. It told them apart no better than one constant does. Hydrogenated silicon came out at a third of the measured value, and a bulk diamond-like carbon at under a tenth. Three carbon films read 0.8 to 1.5 at room temperature, and 0.4 to 0.9 at 100 K.", "at_300_k_w_per_m_k": 0.592, "along_x_y_and_z_at_300_k_w_per_m_k": [0.567, 0.626, 0.583], "by_temperature_w_per_m_k": {"100 K": 0.358, "150 K": 0.45, "200 K": 0.514, "250 K": 0.56, "300 K": 0.592, "400 K": 0.633, "500 K": 0.656, "600 K": 0.67}}, "run_times": ["r²SCAN+rVV10 relaxation, perturbation theory and Allen–Feldman sums in our DFT code (150 atoms): 1,689 s on 16 vCPUs (AMD EPYC)."]}